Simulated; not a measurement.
{"material": "amorphous Hf₅₃Al₄₇ oxynitride with 20% N", "nominal_atomic_percent": {"Al": 18.05, "Hf": 20.35, "N": 12.32, "O": 49.28}, "how_its_cells_were_made": "The learned potential PET-MAD-S 1.6 cooled 6 melts of about 99 atoms (starting temperature 4100 to 4500 K) at 90 to 99 K/ps, with its pressure corrected to DFT's, to 45% of their starting temperature, and then to 300 K in a few ps. VASP, in r²SCAN+rVV10 without spin, then relaxed each glass's atoms and volume at 0 K. Springs kept the hot anions from pairing. So fast a quench leaves more disorder than a real glass has, and the composition may really crystallise or unmix.", "cell": "Number 3 of 6. One cell's values scatter about the glass's.", "atoms_in_the_cell": {"Al": 18, "Hf": 20, "N": 12, "O": 49}, "structure": {"method": "A learned potential's quench, last relaxed in r²SCAN+rVV10 by our DFT code.", "cubic_cell_side_angstrom": 10.454, "positions_angstrom": {"Al": [[0.04, 3.49, 4.02], [4.65, 4.94, 4.94], [4.48, 0.57, 1.49], [9.39, 10.37, 5.42], [7.06, 5.63, 0.26], [4.99, 2.29, 3.39], [1.93, 9.88, 6.96], [10.01, 8.17, 3.11], [5.38, 3.32, 0.3], [2.1, 7.25, 8.51], [4.73, 7.33, 7.37], [8.62, 8.03, 0.27], [5.51, 8.35, 0.76], [1.23, 8.91, 0.68], [2.56, 3.48, 2.39], [3.59, 9.68, 9.19], [8.04, 2.94, 1.66], [6.53, 9.4, 8.57]], "Hf": [[0.36, 1.93, 1.0], [7.75, 5.66, 3.66], [9.75, 9.93, 8.6], [7.3, 2.74, 5.14], [2.64, 1.99, 9.24], [7.02, 8.26, 5.5], [4.8, 4.63, 7.85], [3.35, 6.06, 0.39], [4.51, 0.36, 6.16], [4.64, 8.26, 3.47], [1.88, 0.16, 3.55], [6.97, 2.1, 8.53], [7.67, 10.43, 2.53], [1.78, 4.31, 6.28], [7.61, 5.4, 7.14], [0.07, 5.41, 1.29], [10.33, 5.21, 8.91], [2.01, 6.65, 3.48], [10.16, 2.25, 7.35], [10.06, 7.33, 6.4]], "N": [[8.71, 1.25, 8.42], [3.11, 0.51, 7.93], [8.34, 6.59, 5.48], [2.08, 5.21, 1.95], [4.08, 7.53, 1.53], [3.69, 4.01, 6.29], [5.59, 5.95, 6.41], [3.79, 6.24, 8.68], [5.17, 9.18, 5.26], [5.82, 9.79, 1.9], [1.32, 6.12, 9.95], [6.75, 3.4, 7.02]], "O": [[3.59, 0.49, 0.02], [0.65, 2.77, 5.57], [6.0, 0.44, 7.78], [8.82, 1.55, 5.67], [0.87, 8.56, 7.7], [8.76, 8.82, 1.95], [9.09, 6.6, 8.02], [10.39, 9.94, 3.98], [8.89, 9.08, 6.62], [6.92, 7.35, 0.57], [7.98, 9.23, 9.46], [2.28, 2.77, 0.72], [6.81, 5.22, 9.0], [7.06, 2.04, 3.03], [1.23, 0.02, 1.55], [10.2, 8.82, 10.23], [10.16, 3.77, 10.35], [3.35, 8.48, 7.42], [1.31, 2.28, 3.07], [7.87, 9.84, 4.43], [8.78, 3.99, 4.48], [0.88, 7.7, 1.94], [0.71, 1.11, 9.52], [4.6, 2.93, 9.19], [9.87, 3.55, 2.26], [6.48, 7.29, 3.7], [4.93, 2.28, 1.58], [5.14, 5.01, 0.54], [2.41, 8.56, 9.87], [6.22, 4.35, 4.29], [2.65, 8.73, 3.54], [2.59, 0.1, 5.45], [0.3, 0.3, 6.8], [9.03, 6.22, 0.05], [1.14, 4.94, 4.42], [0.47, 7.54, 4.6], [3.83, 6.43, 4.28], [3.78, 0.83, 3.1], [8.9, 1.29, 1.42], [1.42, 3.33, 8.1], [7.04, 2.74, 0.05], [9.44, 6.38, 2.8], [1.15, 6.07, 7.2], [3.87, 3.65, 3.56], [5.18, 9.02, 9.61], [5.44, 1.73, 5.03], [9.37, 4.11, 7.37], [6.38, 8.1, 7.47], [7.51, 4.67, 1.73]]}}, "density": {"method": "The volume that VASP's r²SCAN+rVV10 gave after the learned potential's quench.", "known_error": "It was 4% from the measured density (root mean square) in 45 oxide glasses and dense films.", "g_per_cm3": 7.28}, "thermal_conductivity": {"method": "Calculated by the harmonic theory of Allen and Feldman, in r²SCAN+rVV10 without spin, by our plane-wave PAW DFT code. That relaxed the cell's atoms again at its volume, to 0.003 eV/Å, and found its force constants by perturbation theory, at 500 eV and Γ. They were interpolated to 4×4×4 wavevectors, with the long-ranged forces of the Born charges. A mode's diffusivity sums its couplings to the others by the heat flux, and we gave that sum's delta function a Gaussian's standard deviation of 1.3 meV, which is four spacings of the lower half of the modes. The modes have Bose–Einstein statistics, and the structure is frozen at every temperature. Anharmonicity, the long free paths of sound waves, any electrons' heat and a film's interfaces are left out.", "known_error": "It usually reads low, and it failed its check on films. For about 55 bulk oxide glasses at room temperature, it gave a median 0.8 of the measured value, and 0.65 to 1.1 for eight in ten. About a quarter of those were measured as diffusivities, which we multiplied by our own heat capacities. For 19 oxide and nitride films the median was 0.8 too, but that range was 0.5 to 1.6, and it predicted the changes between one laboratory's films no better than assuming none. In–Zn and In–Ga–Zn oxides read 0.45 to 0.75, and no oxide of Hf or Zr could be checked. Other temperatures are nearly unchecked, and the cold values can be much lower still, as Si₃N₄'s was at 100 K.", "at_300_k_w_per_m_k": 0.866, "along_x_y_and_z_at_300_k_w_per_m_k": [0.925, 0.829, 0.843], "by_temperature_w_per_m_k": {"100 K": 0.372, "150 K": 0.543, "200 K": 0.682, "250 K": 0.788, "300 K": 0.866, "400 K": 0.967, "500 K": 1.03, "600 K": 1.06}}, "dielectric_response": {"method": "Perturbation theory in r²SCAN+rVV10 by our DFT code, on a shifted 2×2×2 mesh, with the ions' part from the harmonic modes at Γ. One soft mode can dominate that part in a cell.", "known_error": "These weren't themselves checked against measurements. In 356 oxide cells both constants were a median 2% above those of a method in VASP, whose static constant erred by about 25% against measured oxides. That one was 1.6 to 1.8 times too high for five of nine films with much La or Zr, and only 0.4 to 0.6 of the four highest measured constants, those of Nb₂O₅, SrTa₂O₆, LaLuO₃ and a bismuth borate.", "electronic_dielectric_constant": 4.33, "static_dielectric_constant": 17.6, "mean_born_charges_e": {"Al": 3.0, "Hf": 4.79, "N": -2.97, "O": -2.33}}, "run_times": ["r²SCAN+rVV10 relaxation, perturbation theory with a field and Allen–Feldman sums in our DFT code (99 atoms): 637 s on 16 vCPUs (AMD EPYC)."]}